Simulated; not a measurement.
{"material": "BaHf₀.₂₅Ge₀.₇₅O₃/Na₀.₅Ag₀.₅NbO₃ on BaHf₀.₂₅Ge₀.₇₅O₃(001)", "family": "junctions of perovskite oxides", "design": {"substrate": "BaHf0.25Ge0.75O3", "face": "001", "first": "BaHf0.25Ge0.75O3", "second": "Na0.5Ag0.5NbO3"}, "junction": "BaHf₀.₂₅Ge₀.₇₅O₃/Na₀.₅Ag₀.₅NbO₃ on BaHf₀.₂₅Ge₀.₇₅O₃(001)", "structure": "perovskite", "substrate": "BaHf₀.₂₅Ge₀.₇₅O₃", "face": "(001)", "method": {"program": "dft", "version": "0.2.0 for most permittivities and relaxations of superlattices", "settings": "PAW at 520 eV. Each layer is relaxed in r²SCAN as a strained bulk crystal. Its band edges are those of a dielectric-dependent hybrid, which is PBE0 with its share of exact exchange set once to the inverse of the layer's electronic permittivity in r²SCAN. r²SCAN adds the shifts from a finer k-mesh and from spin–orbit coupling. The potentials at the atoms of an r²SCAN superlattice line up the two layers, whose middles are held while the interfaces relax, and the barriers are the mean of its two interfaces'."}, "check_against_measurements": {"summary": "The barrier for holes was compared with five measured junctions (Schafranek et al., 2011; Treske et al., 2015; Baniecki et al., 2017; Kim et al., 2019; Hoffmann et al., 2026), which are too few for a verdict. Two of the five are photoemission values that their authors think 0.3 and 0.4 eV too small, and two more junctions were left out since laboratories disagree. Its mean error was 0.58 eV in a value, more than the measured values' mean size of 0.34 eV, and 0.43 eV in a change between two junctions, which beats predicting no change (0.73 eV) only through one of the five. Two barriers calculated as 1.1 eV were measured as 0.16 and 0.30 eV, and one calculated as −0.54 eV as 0.15 eV. HSE06, which hadn't been chosen beforehand, did better on the same five, with 0.37 eV in a value and 0.16 eV in a change. The barrier for electrons did worse than predicting no change, with a mean error of 1.2 eV on six junctions, whose values were derived from valence offsets and gaps, or from tunnelling fits that their authors call underestimates (Kim et al., 2017 and 2019; Cho et al., 2021). Alloys and the gaps are unchecked.", "properties": {"barrier for holes": {"bar": "missed, with too few cases, an error in a change of 0.43 eV, against a bar of 0.35 and 0.73 for predicting no change, and an error in a value of 0.58 eV, against a bar of 0.17", "least_change_taken_as_resolved": "0.75 eV"}}, "failed": {"barrier for electrons": "an error in a change of 0.83 eV, against a bar of 0.13 and 0.27 for predicting no change"}}, "warnings": "An alloy is one small ordered cell, the interfaces are undoped, and the atoms don't vibrate. Whether a layer could be grown, or would relax its strain, separate or take another structure, is untested. Each bulk layer keeps a centre of inversion, so a ferroelectric is calculated unpolarised. The superlattice's free planes can polarise. In five junctions with a titanate, barring their moves in the plane changed the r²SCAN line-up by up to 0.05 eV. Relaxed in the DFT code's r²SCAN, eleven alloys' lattice constants lay from 0.1% below to 0.8% above the interpolated ones, so an alloy's strains can be out by that much. Two B cations in equal amounts are in rock-salt order, whose gap may be far from a random alloy's. The layers share an AO plane at one interface and a BO₂ plane at the other, and the barriers are the mean of the two. Those planes leave no charge even where the cations' valences differ, so any electron gas is left out.", "definitions": "The barrier for electrons is the second layer's conduction edge less the first's, and that for holes is the first's valence edge less the second's. Of the four methods, the last is the result, and the only one that the check against measurements speaks of. The substrate only sets the lattice in the plane. Strain is positive under tension, against a lattice that in an alloy is interpolated linearly between calculated ones.", "barriers_from_the_first_layer_into_the_second_eV": {"r²SCAN": {"electrons": -0.462, "holes": 0.028}, "HSE06": {"electrons": -0.467, "holes": -0.037}, "dielectric-dependent hybrid": {"electrons": -0.568, "holes": -0.375}, "that hybrid with spin–orbit coupling": {"electrons": -0.571, "holes": -0.403}}, "calculated_alignment": "straddling (type I)", "layers": [{"material": "BaHf₀.₂₅Ge₀.₇₅O₃", "is_an_ordered_model_of_an_alloy": true, "strains_along_the_cell_vectors_in_the_plane_percent": [0.0, 0.0], "principal_strains_in_the_plane_percent": [0.0, 0.0], "strain_along_the_growth_percent": -0.08, "mean_bonds_A": {"Hf–O": 2.088, "Ge–O": 1.959}, "mean_B_O_B_angles_degrees": {"in the plane": 180.0, "across the plane": 180.0}, "electronic_permittivity_r2scan": 4.62, "share_of_exact_exchange": 0.217, "orbitals_of_the_edges_r2scan": {"valence": {"O 2p": 1.0}, "conduction": {"O 2s": 0.18, "O 2p": 0.23, "Hf 6s": 0.045, "Ge 4s": 0.516, "Ba 5s": 0.005, "Ba 6s": 0.017}}, "gap_eV": {"r²SCAN": 2.155, "HSE06": 3.198, "dielectric-dependent hybrid": 3.597, "that hybrid with spin–orbit coupling": 3.598}, "structure_before_relaxing_A": {"symbols": ["O", "O", "O", "O", "O", "O", "O", "O", "O", "O", "O", "O", "Hf", "Ge", "Ge", "Ge", "Ba", "Ba", "Ba", "Ba"], "cell": [[5.633, 0.0, 0.0], [0.0, 5.633, 0.0], [0.0, 0.0, 7.966]], "positions": [[1.267425, 1.549075, -0.199157], [4.083925, 1.267425, 0.199157], [1.549075, 4.365575, -0.199157], [4.365575, 4.083925, 0.199157], [0.281641, 0.0, 1.9915], [2.534859, 2.8165, 1.9915], [1.267425, 1.549075, 4.182157], [4.083925, 1.267425, 3.783843], [1.549075, 4.365575, 4.182157], [4.365575, 4.083925, 3.783843], [-0.281641, 0.0, 5.9745], [3.098141, 2.8165, 5.9745], [0.0, 0.0, 0.0], [2.8165, 2.8165, 0.0], [0.0, 0.0, 3.983], [2.8165, 2.8165, 3.983], [2.8165, 0.0, 1.9915], [0.0, 2.8165, 1.9915], [2.8165, 0.0, 5.9745], [0.0, 2.8165, 5.9745]]}, "structure_after_relaxing_A": {"symbols": ["O", "O", "O", "O", "O", "O", "O", "O", "O", "O", "O", "O", "Hf", "Ge", "Ge", "Ge", "Ba", "Ba", "Ba", "Ba"], "cell": [[5.633, 0.0, 0.0], [0.0, 5.633, 0.0], [-4e-06, -1.1e-05, 7.959905]], "positions": [[1.4768, 1.476803, 7.959908], [4.15619, 1.47681, -7e-06], [1.476805, 4.156179, 7.959912], [4.156195, 4.156186, -3e-06], [0.0, 2e-06, 2.086639], [2.816501, 2.816496, 2.074899], [1.401285, 1.401291, 3.979946], [4.231669, 1.401304, 3.979955], [1.401327, 4.231685, 3.97995], [4.23171, 4.231698, 3.979959], [5.632995, -1.3e-05, 5.873266], [2.816495, 2.816493, 5.885006], [0.0, -0.0, 0.0], [2.8165, 2.8165, 0.0], [-2e-06, -6e-06, 3.979953], [2.816498, 2.816494, 3.979953], [2.816503, -1.5e-05, 2.060417], [-9e-06, 2.816499, 2.060413], [2.816493, 4e-06, 5.899488], [5e-06, 2.81649, 5.899492]]}}, {"material": "Na₀.₅Ag₀.₅NbO₃", "is_an_ordered_model_of_an_alloy": true, "strains_along_the_cell_vectors_in_the_plane_percent": [1.99, 1.99], "principal_strains_in_the_plane_percent": [1.99, 1.99], "strain_along_the_growth_percent": -0.55, "mean_bonds_A": {"Nb–O": 2.001}, "mean_B_O_B_angles_degrees": {"in the plane": 163.3, "across the plane": 158.7}, "electronic_permittivity_r2scan": 6.33, "share_of_exact_exchange": 0.158, "orbitals_of_the_edges_r2scan": {"valence": {"O 2p": 0.59, "Nb 4d": 0.007, "Ag 4d": 0.398}, "conduction": {"Nb 4d": 0.997}}, "gap_eV": {"r²SCAN": 1.721, "HSE06": 2.694, "dielectric-dependent hybrid": 2.655, "that hybrid with spin–orbit coupling": 2.624}, "structure_before_relaxing_A": {"symbols": ["O", "O", "O", "O", "O", "O", "O", "O", "O", "O", "O", "O", "Nb", "Nb", "Nb", "Nb", "Na", "Ag", "Na", "Ag"], "cell": [[5.633, 0.0, 0.0], [0.0, 5.633, 0.0], [0.0, 0.0, 7.71912]], "positions": [[1.267425, 1.549075, -0.192971], [4.083925, 1.267425, 0.192971], [1.549075, 4.365575, -0.192971], [4.365575, 4.083925, 0.192971], [0.281661, 0.0, 1.92978], [2.534839, 2.8165, 1.92978], [1.267425, 1.549075, 4.052531], [4.083925, 1.267425, 3.66659], [1.549075, 4.365575, 4.052531], [4.365575, 4.083925, 3.66659], [-0.281661, 0.0, 5.78934], [3.098161, 2.8165, 5.78934], [0.0, 0.0, 0.0], [2.8165, 2.8165, 0.0], [0.0, 0.0, 3.85956], [2.8165, 2.8165, 3.85956], [2.8165, 0.0, 1.92978], [0.0, 2.8165, 1.92978], [2.8165, 0.0, 5.78934], [0.0, 2.8165, 5.78934]]}, "structure_after_relaxing_A": {"symbols": ["O", "O", "O", "O", "O", "O", "O", "O", "O", "O", "O", "O", "Nb", "Nb", "Nb", "Nb", "Na", "Ag", "Na", "Ag"], "cell": [[5.633, 0.0, 0.0], [0.0, 5.633, 0.0], [0.0, 0.0, 7.768147]], "positions": [[1.316246, 1.499477, 7.453336], [4.091415, 1.277891, 0.155613], [1.541585, 4.355109, 7.612534], [4.316754, 4.133523, 0.314812], [0.332752, 0.148885, 1.942037], [2.459719, 2.731872, 1.942037], [1.316246, 1.499477, 4.198885], [4.091415, 1.277891, 3.728461], [1.541585, 4.355109, 4.039687], [4.316754, 4.133523, 3.569262], [5.300248, -0.148885, 5.82611], [3.173281, 2.901128, 5.82611], [-0.0, 0.0, -0.0], [2.8165, 2.8165, -0.0], [-0.0, 0.0, 3.884074], [2.8165, 2.8165, 3.884074], [2.836211, -0.040353, 1.942037], [-0.012071, 2.784397, 1.942037], [2.796789, 0.040353, 5.82611], [0.012071, 2.848603, 5.82611]]}}], "superlattice": {"thicknesses_A": {"BaHf₀.₂₅Ge₀.₇₅O₃": 21.9, "Na₀.₅Ag₀.₅NbO₃": 25.2}, "atoms_held": [1, 3, 6, 8, 11, 14, 17, 20, 23, 26, 29, 31, 34, 36, 39, 42, 45, 48, 51, 53, 56, 59, 63, 66, 70, 73, 76, 79, 82, 85, 89, 92, 95, 98, 102, 105, 108, 111, 115, 118], "structure_before_relaxing_A": {"symbols": ["O", "O", "O", "O", "O", "O", "O", "O", "O", "O", "O", "O", "O", "O", "O", "O", "O", "O", "O", "O", "O", "O", "O", "O", "O", "O", "O", "O", "O", "O", "O", "O", "O", "Hf", "Hf", "Hf", "Ge", "Ge", "Ge", "Ge", "Ge", "Ge", "Ge", "Ge", "Ba", "Ba", "Ba", "Ba", "Ba", "Ba", "Ba", "Ba", "Ba", "Ba", "Ba", "O", "O", "O", "O", "O", "O", "O", "O", "O", "O", "O", "O", "O", "O", "O", "O", "O", "O", "O", "O", "O", "O", "O", "O", "O", "O", "O", "O", "O", "O", "O", "O", "O", "O", "O", "O", "O", "O", "O", "Nb", "Nb", "Nb", "Nb", "Nb", "Nb", "Nb", "Nb", "Nb", "Nb", "Nb", "Nb", "Nb", "Na", "Na", "Na", "Ag", "Ag", "Ag", "Na", "Na", "Na", "Na", "Ag", "Ag", "Ag"], "cell": [[5.633, 0.0, 0.0], [0.0, 5.633, 0.0], [-1.1e-05, -3e-05, 47.136216]], "positions": [[1.476804, 1.476814, 3e-06], [1.4768, 1.476803, 7.959908], [1.476796, 1.476792, 15.919813], [4.156186, 1.476799, 7.959898], [4.156182, 1.476788, 15.919803], [1.476809, 4.15619, 7e-06], [1.476805, 4.156179, 7.959912], [1.476801, 4.156168, 15.919817], [4.156191, 4.156175, 7.959902], [4.156187, 4.156164, 15.919807], [0.0, 2e-06, 2.086639], [5.632996, 5.632991, 10.046544], [5.632992, 5.63298, 18.006449], [2.816501, 2.816496, 2.074899], [2.816497, 2.816485, 10.034804], [2.816493, 2.816474, 17.994709], [1.401285, 1.401291, 3.979946], [1.401281, 1.40128, 11.939851], [1.401277, 1.401269, 19.899756], [4.231669, 1.401304, 3.979955], [4.231665, 1.401293, 11.93986], [4.231661, 1.401282, 19.899765], [1.401327, 4.231685, 3.97995], [1.401323, 4.231674, 11.939855], [1.401319, 4.231663, 19.89976], [4.23171, 4.231698, 3.979959], [4.231706, 4.231687, 11.939864], [4.231702, 4.231676, 19.899769], [5.632995, 5.632987, 5.873266], [5.632991, 5.632976, 13.833171], [2.816495, 2.816493, 5.885006], [2.816491, 2.816482, 13.844911], [2.816487, 2.816471, 21.804816], [0.0, 0.0, -0.0], [5.632996, 5.632989, 7.959905], [5.632992, 5.632978, 15.91981], [2.816496, 2.816489, 7.959905], [2.816492, 2.816478, 15.91981], [5.632998, 5.632994, 3.979953], [5.632994, 5.632983, 11.939858], [5.63299, 5.632972, 19.899763], [2.816498, 2.816494, 3.979953], [2.816494, 2.816483, 11.939858], [2.81649, 2.816472, 19.899763], [2.816503, 5.632985, 2.060417], [2.816499, 5.632974, 10.020322], [2.816495, 5.632963, 17.980227], [5.632991, 2.816499, 2.060413], [5.632987, 2.816488, 10.020318], [5.632983, 2.816477, 17.980223], [2.816493, 4e-06, 5.899488], [2.816489, -7e-06, 13.859393], [5e-06, 2.81649, 5.899492], [1e-06, 2.816479, 13.859397], [-3e-06, 2.816468, 21.819302], [1.316235, 1.499447, 23.516964], [1.316235, 1.499447, 31.285111], [1.316235, 1.499447, 39.053258], [4.091404, 1.277861, 23.987388], [4.091404, 1.277861, 31.755535], [4.091404, 1.277861, 39.523682], [4.091415, 1.277891, 0.155613], [1.541574, 4.355079, 23.676162], [1.541574, 4.355079, 31.444309], [1.541574, 4.355079, 39.212456], [4.316743, 4.133493, 24.146587], [4.316743, 4.133493, 31.914734], [4.316743, 4.133493, 39.682881], [4.316754, 4.133523, 0.314812], [0.332741, 0.148855, 25.773812], [0.332741, 0.148855, 33.541959], [0.332741, 0.148855, 41.310106], [2.459708, 2.731842, 25.773812], [2.459708, 2.731842, 33.541959], [2.459708, 2.731842, 41.310106], [1.316235, 1.499447, 28.03066], [1.316235, 1.499447, 35.798807], [1.316235, 1.499447, 43.566954], [4.091404, 1.277861, 27.560236], [4.091404, 1.277861, 35.328383], [4.091404, 1.277861, 43.09653], [1.541574, 4.355079, 27.871462], [1.541574, 4.355079, 35.639609], [1.541574, 4.355079, 43.407756], [4.316743, 4.133493, 27.401037], [4.316743, 4.133493, 35.169184], [4.316743, 4.133493, 42.937331], [5.300237, 5.484085, 21.889738], [5.300237, 5.484085, 29.657885], [5.300237, 5.484085, 37.426032], [5.300237, 5.484085, 45.194179], [3.17327, 2.901098, 29.657885], [3.17327, 2.901098, 37.426032], [3.17327, 2.901098, 45.194179], [5.632989, 5.63297, 23.831775], [5.632989, 5.63297, 31.599922], [5.632989, 5.63297, 39.368069], [2.816489, 2.81647, 23.831775], [2.816489, 2.81647, 31.599922], [2.816489, 2.81647, 39.368069], [2.8165, 2.8165, -0.0], [5.632989, 5.63297, 27.715849], [5.632989, 5.63297, 35.483996], [5.632989, 5.63297, 43.252143], [2.816489, 2.81647, 27.715849], [2.816489, 2.81647, 35.483996], [2.816489, 2.81647, 43.252143], [2.8362, 5.592617, 25.773812], [2.8362, 5.592617, 33.541959], [2.8362, 5.592617, 41.310106], [5.620918, 2.784367, 25.773812], [5.620918, 2.784367, 33.541959], [5.620918, 2.784367, 41.310106], [2.796778, 0.040323, 21.889738], [2.796778, 0.040323, 29.657885], [2.796778, 0.040323, 37.426032], [2.796778, 0.040323, 45.194179], [0.01206, 2.848573, 29.657885], [0.01206, 2.848573, 37.426032], [0.01206, 2.848573, 45.194179]]}, "structure_after_relaxing_A": {"symbols": ["O", "O", "O", "O", "O", "O", "O", "O", "O", "O", "O", "O", "O", "O", "O", "O", "O", "O", "O", "O", "O", "O", "O", "O", "O", "O", "O", "O", "O", "O", "O", "O", "O", "Hf", "Hf", "Hf", "Ge", "Ge", "Ge", "Ge", "Ge", "Ge", "Ge", "Ge", "Ba", "Ba", "Ba", "Ba", "Ba", "Ba", "Ba", "Ba", "Ba", "Ba", "Ba", "O", "O", "O", "O", "O", "O", "O", "O", "O", "O", "O", "O", "O", "O", "O", "O", "O", "O", "O", "O", "O", "O", "O", "O", "O", "O", "O", "O", "O", "O", "O", "O", "O", "O", "O", "O", "O", "O", "O", "Nb", "Nb", "Nb", "Nb", "Nb", "Nb", "Nb", "Nb", "Nb", "Nb", "Nb", "Nb", "Nb", "Na", "Na", "Na", "Ag", "Ag", "Ag", "Na", "Na", "Na", "Na", "Ag", "Ag", "Ag"], "cell": [[5.633, 0.0, 0.0], [0.0, 5.633, 0.0], [-1.1e-05, -3e-05, 47.136216]], "positions": [[1.431315, 1.46128, -0.105332], [1.4768, 1.476803, 7.959908], [1.477762, 1.481753, 15.940141], [4.156186, 1.476799, 7.959898], [4.160332, 1.481312, 15.912588], [1.483327, 4.223888, 0.014926], [1.476805, 4.156179, 7.959912], [1.475233, 4.163784, 15.945003], [4.156191, 4.156175, 7.959902], [4.157566, 4.161003, 15.917174], [0.043764, 0.019441, 2.12833], [5.632996, 5.632991, 10.046544], [5.567321, 5.643089, 18.020582], [2.773805, 2.789842, 2.116927], [2.816497, 2.816485, 10.034804], [2.872131, 2.80728, 17.976822], [1.411238, 1.40458, 4.032176], [1.401281, 1.40128, 11.939851], [1.248605, 1.221992, 19.986761], [4.229273, 1.408002, 4.001083], [4.231665, 1.401293, 11.93986], [4.101979, 1.461705, 19.944128], [1.408533, 4.221415, 4.015184], [1.401323, 4.231674, 11.939855], [1.563067, 4.075972, 19.934332], [4.226442, 4.222797, 3.985399], [4.231706, 4.231687, 11.939864], [4.325812, 4.269631, 19.882475], [5.627912, 5.628032, 5.878515], [5.632991, 5.632976, 13.833171], [2.82499, 2.819046, 5.917701], [2.816491, 2.816482, 13.844911], [2.94485, 2.884628, 21.857653], [-0.009328, -0.000871, -0.034928], [5.632996, 5.632989, 7.959905], [5.612021, 5.63857, 15.925744], [2.816496, 2.816489, 7.959905], [2.828255, 2.822661, 15.938309], [5.643986, 5.634913, 3.993446], [5.632994, 5.632983, 11.939858], [5.478688, 5.744088, 19.938083], [2.813172, 2.811218, 4.020177], [2.816494, 2.816483, 11.939858], [2.960634, 2.958142, 19.896173], [2.820047, 5.633552, 2.108834], [2.816499, 5.632974, 10.020322], [2.751149, 5.664195, 18.006172], [5.642089, 2.812761, 2.108419], [5.632987, 2.816488, 10.020318], [5.700331, 2.830267, 17.972793], [2.8206, -0.002659, 5.919914], [2.816489, -7e-06, 13.859393], [-0.001087, 2.816738, 5.920281], [1e-06, 2.816479, 13.859397], [0.106483, 2.830168, 21.765713], [1.54975, 1.262599, 23.587237], [1.316235, 1.499447, 31.285111], [1.270874, 1.531202, 38.999791], [4.351811, 1.54469, 23.920317], [4.091404, 1.277861, 31.755535], [4.015697, 1.200999, 39.490515], [4.160271, 1.402457, 0.107688], [1.274816, 4.113122, 23.809907], [1.541574, 4.355079, 31.444309], [1.577071, 4.399964, 39.225865], [4.094751, 4.349553, 24.012523], [4.316743, 4.133493, 31.914734], [4.359734, 4.063624, 39.695898], [4.219087, 4.17284, 0.216739], [0.263614, 0.170112, 25.773808], [0.332741, 0.148855, 33.541959], [0.310003, 0.229962, 41.281352], [2.558471, 2.663825, 25.769577], [2.459708, 2.731842, 33.541959], [2.440834, 2.685404, 41.279395], [1.232803, 1.585283, 28.023015], [1.316235, 1.499447, 35.798807], [1.19625, 1.632459, 43.568242], [3.9996, 1.160375, 27.613086], [4.091404, 1.277861, 35.328383], [3.976472, 1.206463, 43.109047], [1.628558, 4.433418, 27.811071], [1.541574, 4.355079, 35.639609], [1.617972, 4.467478, 43.288183], [4.401056, 4.034561, 27.390058], [4.316743, 4.133493, 35.169184], [4.34704, 4.082027, 42.86796], [5.443405, 5.590228, 21.853002], [5.34221, 5.452279, 29.657766], [5.300237, 5.484085, 37.426032], [5.401506, 5.438261, 45.101768], [3.162022, 2.890357, 29.647641], [3.17327, 2.901098, 37.426032], [3.096759, 2.927687, 45.159325], [5.771272, 5.663226, 23.806492], [5.632989, 5.63297, 31.599922], [5.812811, 5.658955, 39.327747], [2.952301, 2.862482, 23.823465], [2.816489, 2.81647, 31.599922], [3.013345, 2.785218, 39.383998], [2.849215, 2.838779, -0.059218], [5.42253, 5.59041, 27.684156], [5.632989, 5.63297, 35.483996], [5.40017, 5.61346, 43.181724], [2.61047, 2.839722, 27.735148], [2.816489, 2.81647, 35.483996], [2.57632, 2.862099, 43.223387], [2.747584, 5.698947, 25.764337], [2.8362, 5.592617, 33.541959], [2.7794, 5.59552, 41.282047], [5.640749, 2.75992, 25.794643], [5.620918, 2.784367, 33.541959], [5.63161, 2.759082, 41.300197], [2.75452, 0.097148, 21.586871], [2.708433, 0.0754, 29.664591], [2.796778, 0.040323, 37.426032], [2.68788, 0.086569, 45.112192], [-0.060746, 2.818578, 29.699048], [0.01206, 2.848573, 37.426032], [-0.060703, 2.822987, 45.236177]]}}, "run_times": ["r²SCAN relaxation of a strained layer in the DFT code, 4 runs (20 atoms): 34 to 101 s each on 16 vCPUs (AMD EPYC, Intel Xeon).", "r²SCAN bands and permittivity of a strained layer in the DFT code, 2 runs (20 atoms): 44 to 116 s each on 16 vCPUs (AMD EPYC, Intel Xeon).", "r²SCAN, HSE06, dielectric-dependent hybrid and spin–orbit levels of a strained layer in the DFT code, 2 runs (20 atoms): 108 to 111 s each on 16 vCPUs (AMD EPYC).", "r²SCAN relaxation of the superlattice (120 atoms): 290 s on 16 vCPUs (AMD EPYC)."]}